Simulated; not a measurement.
{"material": "amorphous As₁₆P₅Se₇₉", "family": "infrared chalcogenide glasses", "design": {"base": "Se", "second": "As", "second_percent": 16, "third": "P", "third_percent": 5, "fourth": null, "fourth_percent": 0}, "nominal_atomic_percent": {"As": 16.0, "P": 5.0, "Se": 79.0}, "method": "One cell of this glass, which learned potentials quenched from the melt and DFT then relaxed. One cell's values scatter about the glass's. The melts were cooled under a load, which was chosen to bring six trial glasses near their measured densities. So fast a quench leaves more disorder than a real glass has, and the composition may really crystallise or unmix. VASP then calculated the cells in r²SCAN+rVV10 at one k-point, without spin. A learned potential proposes how the ions follow a strain or a field, and directions in which it slides are pinned. That can leave one cell's modulus a fifth too high. The moduli are Voigt's averages, an upper bound. Neighbours are counted within 0.4 Å of the sum of their covalent radii but not across four-membered rings, and their means are over the atoms. The mean bond length averages each kind of bond's median. The formation energy is from the elements' crystals and molecules, with no correction. The electrons' responses are plain r²SCAN's. The spectrum is of independent electrons on a finer mesh, with the empty bands raised by HSE06's shift. Tauc's line is fitted where α is 100,000 to 400,000 per cm. The index is at 1550 nm, from that spectrum alone. The index leaves out the defects' absorption, below the Tauc gap or under 0.25 eV in r²SCAN. A nearly gapless cell's index can be a fifth from the others'.", "check_against_measurements": {"summary": "Against measurements on chalcogenide films and glasses, this method's mean error, and its root-mean-square error in a change, were: density 3% low and 4% (32 cases, and 1 with no value); Young's modulus 14% low and 20% (32 cases); index 7% high and 11% (18 cases); dielectric constant κ 4% high and 24% (8 cases, and 2 with no value); Tauc gap 22% low and 29% (27 cases). Over amorphous materials of all sorts, they were 1% high and 2% for 50 bond lengths, and 1% high and 13% for 53 coordination numbers. Between like materials the Tauc gap did no better than predicting no change. There were too few cases to judge dielectric constant κ. No formation energy or thermal conductivity was compared.", "properties": {"density": {"bar": "met", "least_change_taken_as_resolved": "10%"}, "Young's modulus": {"bar": "missed, with an error in a change of 20%, against a bar of 13% and 44% for predicting no change", "least_change_taken_as_resolved": "22%"}, "refractive index": {"bar": "missed, with an error in a change of 11%, against a bar of 3.5% and 22% for predicting no change", "least_change_taken_as_resolved": "13%"}, "mean bond length": {"bar": "missed, with an error in a change of 2.7% among films, against a bar of 2% and 22% for predicting no change", "least_change_taken_as_resolved": "4%"}, "mean coordination number": {"bar": "missed, with an error in a change of 13% (15% among films), against a bar of 10% and 69% for predicting no change", "least_change_taken_as_resolved": "17%"}}, "failed": {"Tauc gap, between like materials": "an error in a change of 29%, against a bar of 9% and 24% for predicting no change"}}, "atoms_in_the_cell": {"As": 17, "P": 5, "Se": 81}, "density_g_per_cm3": 4.182, "youngs_modulus_gpa": 10.747, "mean_coordination": 2.214, "mean_bond_length_angstrom": 2.378, "formation_energy_ev_per_atom": 0.033, "static_dielectric_constant": 10.047, "refractive_index": 2.732, "tauc_gap_ev": 1.461, "bulk_modulus_gpa": 10.509, "shear_modulus_gpa": 4.042, "electronic_dielectric_constant": 7.238, "hse06_gap_between_levels_at_gamma_ev": 1.574, "failures": [], "structure_from_the_learned_potential": {"cubic_cell_side_angstrom": 14.515, "positions_angstrom": {"As": [[3.033, 1.588, 13.277], [1.915, 14.1, 7.618], [5.785, 4.732, 7.069], [11.753, 11.02, 7.379], [13.165, 6.106, 3.007], [7.353, 12.066, 5.396], [5.705, 8.282, 3.479], [4.113, 8.17, 9.167], [9.809, 2.749, 6.997], [7.439, 7.328, 9.061], [14.187, 8.383, 13.009], [6.013, 7.593, 12.473], [14.356, 11.03, 0.972], [1.572, 4.896, 9.155], [3.262, 10.501, 11.984], [0.424, 11.073, 8.764], [3.413, 4.636, 0.015]], "P": [[12.592, 4.089, 8.725], [11.221, 6.735, 12.326], [9.477, 7.136, 13.663], [7.813, 0.25, 3.53], [8.374, 10.928, 8.658]], "Se": [[8.479, 13.598, 11.044], [2.106, 11.952, 3.433], [13.186, 14.133, 9.77], [12.023, 10.804, 4.943], [13.879, 14.23, 0.067], [4.988, 10.157, 10.323], [9.933, 9.473, 7.836], [10.424, 6.017, 10.229], [2.23, 8.703, 7.665], [6.202, 14.18, 5.029], [9.755, 11.78, 10.287], [2.434, 12.724, 11.263], [0.214, 10.733, 13.14], [13.514, 0.09, 3.801], [8.782, 9.521, 4.318], [11.049, 0.814, 6.382], [13.801, 2.244, 8.365], [2.488, 7.242, 4.085], [4.78, 3.139, 8.643], [3.235, 3.757, 12.253], [9.906, 13.088, 14.408], [8.538, 5.094, 13.243], [12.502, 5.411, 13.319], [12.3, 14.05, 1.812], [4.602, 6.177, 3.608], [13.108, 8.98, 1.249], [11.55, 8.547, 4.621], [7.839, 10.357, 2.151], [10.87, 9.783, 1.369], [13.892, 5.902, 9.401], [0.818, 8.175, 10.783], [8.245, 8.58, 12.398], [6.601, 2.856, 5.762], [7.679, 7.479, 4.59], [3.549, 2.404, 0.96], [8.999, 12.8, 3.772], [3.727, 12.575, 7.962], [6.693, 0.007, 1.532], [3.272, 12.978, 0.056], [8.583, 12.785, 7.345], [13.366, 1.493, 13.163], [7.874, 12.974, 13.212], [4.216, 13.648, 10.055], [6.87, 8.376, 1.352], [1.155, 5.402, 0.449], [2.902, 9.085, 5.434], [1.889, 1.948, 4.642], [2.654, 7.036, 11.815], [8.719, 3.454, 4.955], [2.984, 0.099, 5.53], [3.856, 13.164, 2.281], [11.544, 4.533, 6.815], [9.943, 4.939, 1.72], [10.808, 10.996, 13.851], [14.448, 3.484, 1.231], [14.378, 4.085, 3.507], [5.801, 8.248, 7.491], [1.807, 10.12, 2.033], [10.905, 5.518, 3.752], [0.199, 12.56, 6.857], [6.425, 5.722, 14.019], [5.144, 0.493, 12.637], [9.476, 1.887, 14.427], [2.926, 3.823, 5.642], [7.963, 5.333, 7.85], [12.509, 1.911, 4.768], [6.059, 6.097, 10.597], [11.048, 3.757, 10.364], [6.54, 1.796, 9.423], [4.772, 11.316, 13.689], [10.736, 2.644, 1.69], [2.61, 7.717, 14.025], [1.202, 4.92, 6.773], [12.038, 8.756, 11.815], [7.263, 2.11, 0.7], [0.957, 2.713, 9.983], [6.611, 2.102, 11.74], [13.61, 7.294, 5.033], [13.438, 9.384, 7.897], [13.136, 11.806, 10.255], [11.941, 0.539, 11.512]]}}, "structure_relaxed_by_dft": {"cubic_cell_side_angstrom": 14.593, "positions_angstrom": {"As": [[3.249, 1.682, 13.417], [1.807, 14.233, 7.714], [5.817, 4.659, 7.133], [11.736, 11.031, 7.289], [13.151, 6.045, 3.013], [7.352, 12.142, 5.156], [5.596, 8.564, 3.401], [3.959, 8.255, 9.412], [9.934, 2.587, 7.129], [7.306, 7.253, 9.266], [14.102, 8.626, 13.118], [5.93, 7.424, 12.739], [0.188, 11.182, 1.032], [1.542, 4.972, 9.337], [3.231, 10.703, 12.153], [0.331, 11.159, 8.812], [3.283, 4.801, 14.536]], "P": [[12.701, 4.037, 8.879], [11.258, 6.956, 12.205], [9.502, 7.174, 13.611], [7.825, 0.327, 3.331], [8.308, 10.863, 8.405]], "Se": [[8.67, 13.548, 10.957], [2.525, 11.779, 3.41], [13.096, 14.139, 9.853], [12.087, 10.851, 4.86], [14.11, 14.44, 0.151], [4.885, 10.285, 10.427], [9.913, 9.438, 7.588], [10.476, 5.927, 10.266], [2.157, 8.734, 7.826], [6.198, 14.309, 4.794], [9.703, 11.627, 10.066], [2.342, 12.897, 11.385], [0.095, 11.084, 13.252], [13.625, 14.543, 3.819], [8.876, 9.744, 4.226], [11.222, 0.67, 6.521], [13.973, 2.225, 8.589], [2.476, 7.397, 4.243], [4.787, 3.013, 8.657], [3.32, 3.825, 12.279], [10.095, 12.982, 14.346], [8.631, 5.12, 13.152], [12.742, 5.903, 13.307], [12.423, 14.123, 1.79], [4.62, 6.409, 3.846], [13.518, 9.107, 1.327], [11.621, 8.596, 4.496], [7.862, 10.379, 2.069], [11.21, 9.725, 1.254], [13.905, 5.94, 9.477], [0.605, 8.355, 10.829], [8.027, 8.587, 12.503], [6.72, 2.727, 5.937], [7.452, 7.981, 4.854], [3.93, 2.709, 0.924], [9.029, 12.946, 3.606], [3.549, 12.624, 8.084], [6.809, 0.056, 1.29], [3.327, 13.2, 0.066], [8.54, 12.768, 7.174], [13.5, 1.528, 13.248], [8.085, 12.921, 13.139], [4.133, 13.729, 10.112], [6.955, 8.321, 1.416], [0.878, 4.997, 0.479], [2.826, 9.25, 5.608], [2.084, 2.042, 4.694], [2.512, 7.414, 11.946], [8.825, 3.338, 5.113], [3.014, 0.159, 5.708], [4.042, 13.326, 2.265], [11.641, 4.385, 6.949], [10.102, 4.81, 1.731], [10.874, 10.788, 13.768], [0.13, 3.104, 1.684], [14.465, 4.171, 3.783], [5.606, 8.109, 7.713], [2.269, 10.16, 1.744], [10.912, 5.468, 3.797], [0.088, 12.705, 6.928], [6.585, 5.569, 14.194], [5.274, 0.575, 12.668], [9.793, 1.838, 14.459], [2.956, 3.935, 5.799], [7.944, 5.312, 7.995], [12.734, 1.754, 4.958], [5.901, 6.016, 10.77], [11.177, 3.69, 10.533], [6.59, 1.75, 9.46], [4.874, 11.635, 13.676], [10.928, 2.529, 1.778], [1.703, 7.739, 14.16], [1.149, 4.913, 6.95], [11.842, 8.884, 11.367], [7.539, 2.141, 0.488], [0.95, 2.81, 10.28], [6.74, 2.175, 11.75], [13.696, 7.374, 4.943], [13.482, 9.465, 7.848], [13.155, 11.826, 10.398], [12.021, 0.486, 11.688]]}}, "run_times": ["melt and quench on a learned NEP in LAMMPS, and an anneal on PET-MAD-S 1.6, 6 runs (97 to 104 atoms): 750 to 1,241 s each on 4 vCPUs (AMD EPYC, Intel Xeon).", "r²SCAN+rVV10 relaxation in VASP, 6 runs (97 to 104 atoms): 566 to 1,153 s each on 16 vCPUs (AMD EPYC, Intel Xeon).", "r²SCAN response to a field in VASP, 3 runs (97 to 104 atoms): 1,064 to 1,525 s each on 16 vCPUs (Intel Xeon).", "r²SCAN+rVV10 force constants in VASP, 3 runs (97 to 104 atoms): 357 to 991 s each on 16 vCPUs (AMD EPYC, Intel Xeon).", "r²SCAN+rVV10 elastic constants in VASP, 6 runs (97 to 104 atoms): 695 to 2,288 s each on 16 vCPUs (AMD EPYC, Intel Xeon).", "HSE06 levels in VASP, 4 runs (97 to 104 atoms): 160 to 253 s each on 16 vCPUs (AMD EPYC, Intel Xeon).", "r²SCAN optical spectrum in VASP, 4 runs (97 to 104 atoms): 452 to 949 s each on 16 vCPUs (AMD EPYC, Intel Xeon).", "r²SCAN response to a field in VASP, with no result: 137 s on 16 vCPUs (AMD EPYC)."]}